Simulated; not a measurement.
{"formula": "Cs3Ca2SnCl9", "space_group": "P-3m1", "property": "electric field gradients and quadrupole couplings", "method": {"name": "r²SCAN+rVV10", "program": "dft", "known_error": "In our tests on 74 crystals, 83 quadrupole couplings of various elements lay typically 10% from the measured ones, and within 25% four times in five, though small ones can be far off."}, "notes": ["The gradients are for atoms at rest. Vzz is the tensor's principal value of largest size. A coupling is the size of eQVzz/h, for the isotope's tabulated quadrupole moment Q (Stone, IAEA, INDC(NDS)-0833, 2021). A site's number counts its element's sites in the structure's order.", "Spin–orbit coupling is left out, which can move the gradients at and beside Sn. In our tests it moved some heavy elements' by next to nothing, and Bi's in Bi₂Se₃ by over half.", "The remaining notes are on the crystal's structure and ground state.", "The gap of a halide in r²SCAN+rVV10 is typically 25 to 35% too narrow, by our tests.", "With spin–orbit coupling a gap in r²SCAN+rVV10 is usually too narrow, so it needn't be nearer the real one than the gap without."], "values": {"sites": {"Cs1": {"Vzz_1e21_V_per_m2": 0.038, "asymmetry": 0.0, "isotope": "133Cs", "quadrupole_coupling_size_MHz": 0.0032, "highest_NQR_line_MHz": 0.0007}, "Cs2": {"Vzz_1e21_V_per_m2": 0.016, "asymmetry": 0.0, "isotope": "133Cs", "quadrupole_coupling_size_MHz": 0.0013, "highest_NQR_line_MHz": 0.0003}, "Ca": {"Vzz_1e21_V_per_m2": 0.056, "asymmetry": 0.0, "isotope": "43Ca", "quadrupole_coupling_size_MHz": 0.056, "highest_NQR_line_MHz": 0.012}, "Sn": {"Vzz_1e21_V_per_m2": -0.2, "asymmetry": 0.0}, "Cl1": {"Vzz_1e21_V_per_m2": 3.01, "asymmetry": 0.0, "Vzz_axis": "towards a neighbouring Ca", "isotope": "35Cl", "quadrupole_coupling_size_MHz": 5.94, "highest_NQR_line_MHz": 2.97}, "Cl2": {"Vzz_1e21_V_per_m2": 5.81, "asymmetry": 0.0, "Vzz_axis": "along its bonds to Ca and Sn", "isotope": "35Cl", "quadrupole_coupling_size_MHz": 11.5, "highest_NQR_line_MHz": 5.74}}}, "structure": {"cell": {"a": 7.674, "c": 9.409}, "sites": [["Cs", "1a", 0, 0, 0], ["Cs", "2d", "1/3", "2/3", 0.3352], ["Ca", "2d", "1/3", "2/3", 0.8395], ["Sn", "1b", 0, 0, 0.5], ["Cl", "3e", 0.5, 0, 0], ["Cl", "6i", 0.1699, 0.8301, 0.6718]], "relaxed_in": "r²SCAN+rVV10", "starting_structure": "a calculated one from the Alexandria database"}, "ground_state": {"method": "r²SCAN+rVV10", "program": "dft", "energy_above_hull_meV_per_atom": 20, "magnetic_order": "none"}, "notes_on_the_results": {"notes": ["By Löwdin's projections, Cl1's p orbital along the axis of Vzz holds 1.81 electrons, and the two across it 1.86 each on average; Cl2's p orbital along the axis of Vzz holds 1.75 electrons, and the two across it 1.87 each on average. These counts move charge from anions to cations, so they compare only between sites with like neighbours, and to about 0.03 electron. In our tests an imbalance of under 0.2 electron followed the gradient poorly."]}, "run_times": {"this_property": ["r²SCAN+rVV10 single point with electric field gradients (15 atoms, 100 k-points): 42 s on 4 vCPUs (Intel Xeon).", "r²SCAN+rVV10 single point (15 atoms, 100 k-points): 53 s on 4 vCPUs (Intel Xeon).", "Together these used 6.3 vCPU-minutes."]}}